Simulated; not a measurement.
{"formula": "La2O3", "space_group": "Ia-3", "property": "a dopant's or impurity's charge states, levels and formation energy", "of": {"defect": "As on La's site", "site": ["La", "8a", 0, 0, 0]}, "series": ["Guests on La's site in La2O3 (Ia-3)", "As on La's site in different crystals"], "results": {"r²SCAN": {"method": {"name": "r²SCAN supercell at one k-point, searched from several starting structures in PBEsol, corrected for its size, and set against HSE06's band edges, with the energies of the states that are stable or nearly so from a larger supercell of 160 atoms", "program": "VASP 6.6.1 for the supercells and the alignment of the band edges, and our DFT code for the host's permittivities, gap in HSE06 and competing phases, with our own scripts for the search, the relaxations and the size correction", "known_error": "As it's run here, against 16 measured levels of s and p elements on a site (12 in Si or Ge), this method was 0.09 eV off on average, or 7% of the gap (34% at worst), where guessing mid-gap is 31% off. That passed our mark. It gave no value for 2 more. The tests of the method as it's run here weren't blind: the calculation, and our rules for which values count, were refined after results on those cases had been seen, though nothing was fitted to them. Formation energies were checked only for 8 interstitial 3d metals in Si, and were 0.43 eV (16%) from measured ones on average, and mostly too low.", "formation_energies": "They are VASP's, all lowered by 0.09 eV, which is our DFT code's difference from it on single points at a charge of 0, each with its own elements. That is because VASP's PAW files here are lighter."}, "values": {"host_band_gap_in_HSE06_eV": 4.92, "stable_charges": [2, 0], "further_charges_may_be_stable": true, "transition_levels": [{"charges": "+2/0", "above_valence_band_eV": 1.93, "below_conduction_band_eV": 3.0}], "formation_energy_with_fermi_level_at_valence_band_top_eV": {"+2": -2.23, "+1": 0.35, "0": 1.62}, "formation_energy_with_fermi_level_in_mid_gap_eV": 1.62, "growth_for_these_energies": {"favours_the_defect": "most", "chemical_potentials_from_elements_at_0_K_eV": {"As": -0.09, "La": -5.16}, "in_equilibrium_with": ["solid LaAsO₃ from the Materials Project"]}}, "bader_charges": {"method": "Bader's partition of r²SCAN's density in our DFT code, on VASP's structures and spins, in units of e. They are usually much smaller than formal charges.", "by_the_cell's_charge": {"+2": {"guest": 2.76, "atom_that_it_replaces": 2.11, "nearest_neighbours": [{"element": "O", "count": 4, "mean_charge": -1.3, "in_the_perfect_crystal": -1.4}]}, "0": {"guest": 1.73, "atom_that_it_replaces": 2.11, "nearest_neighbours": [{"element": "O", "count": 3, "mean_charge": -1.35, "in_the_perfect_crystal": -1.4}]}}}, "second_code": {"method": "Our DFT code repeated the stable states in r²SCAN as single points on VASP's structures and spins, with its own PAW files and its own energies of the elements. It then searched each for a lower electronic state, with the spin free and the atoms held. The structures, the band edges, any change in a larger supercell and any hydrogen-like estimate are taken from the first calculation, so those aren't checked.", "levels_above_valence_band": {"(+2/0)": {"VASP_eV": 1.93, "dft_eV": 1.97, "difference_as_percent_of_the_gap": 1.0}}, "formation_energy_from_the_elements_in_mid_gap": {"VASP_eV": 6.78, "dft_eV": 6.69, "difference_as_percent": -1.4}, "search_by_charge": {"+2": "It found no state more than 0.05 eV lower.", "0": "It found no state more than 0.05 eV lower."}}, "g0w0": {"method": "Our DFT code ran G₀W₀ from r²SCAN, without spin–orbit coupling, on the host's own cell, with a k-mesh of 2×2×2, and on the defect's closed shells, with the supercell's 80 sites and one k-point. A closed shell's quasiparticle gives the level with the atoms held, and our own code corrects that for the cell's size, taking its charge as a point. VASP's energy of the relaxation that follows is added where an electron leaves, and subtracted where one arrives. A level that takes several electrons at once is the mean of its steps. These levels weren't converged in the cell's size or checked against measurements, and a d or f level can depend strongly on the functional from which G₀W₀ starts.", "host's_gap_eV": 5.26, "levels": {"(+2/0)": {"r²SCAN's_level_as_percent_of_HSE06's_gap": 39, "G₀W₀'s_level_above_its_valence_band_eV": 2.07, "as_percent_of_its_gap": 39, "steps": [{"from_charge": 2, "to_charge": 1, "G₀W₀'s_level_with_the_atoms_held_eV": 4.75, "r²SCAN's_relaxation_energy_eV": 1.73, "change_in_a_larger_supercell_eV": -0.04}, {"from_charge": 0, "to_charge": 1, "G₀W₀'s_level_with_the_atoms_held_eV": 0.4, "r²SCAN's_relaxation_energy_eV": 0.76}]}}}}, "HSE06": {"method": {"name": "HSE06 supercell at one k-point, with the atoms relaxed from where r²SCAN left them after a search in PBEsol, and corrected for its size, with r²SCAN's changes of energy in a larger supercell of 160 atoms", "program": "Our DFT code, after the semilocal runs in VASP 6.6.1, with our own scripts for the search, the relaxations and the size correction", "known_error": "As it's run here, against 18 measured levels of s and p elements on a site (13 in Si or Ge), this method was 0.08 eV off on average, or 9% of the gap (36% at worst), and mostly too high, where guessing mid-gap is 32% off. That passed our mark. The tests of the method as it's run here weren't blind: the calculation, and our rules for which values count, were refined after results on those cases had been seen, though nothing was fitted to them."}, "values": {"host_band_gap_eV": 4.94, "stable_charges": [2, 0], "further_charges_may_be_stable": true, "transition_levels": [{"charges": "+2/0", "above_valence_band_eV": 2.07, "below_conduction_band_eV": 2.88}]}}, "DD-RSH-CAM": {"method": {"name": "DD-RSH-CAM supercell at one k-point, with the atoms relaxed from where r²SCAN left them after a search in PBEsol, and corrected for its size, with r²SCAN's changes of energy in a larger supercell of 160 atoms", "program": "Our DFT code, after the semilocal runs in VASP 6.6.1, with our own scripts for the search, the relaxations and the size correction", "known_error": "As it's run here, against 16 measured levels of s and p elements on a site (13 in Si or Ge), this method was 0.10 eV off on average, or 10% of the gap (42% at worst), and mostly too high, where guessing mid-gap is 31% off. That passed our mark. It gave no value for 2 more. The tests of the method as it's run here weren't blind: the calculation, and our rules for which values count, were refined after results on those cases had been seen, though nothing was fitted to them."}, "values": {"host_band_gap_eV": 6.22, "stable_charges": [2, 0], "further_charges_may_be_stable": true, "transition_levels": [{"charges": "+2/0", "above_valence_band_eV": 3.14, "below_conduction_band_eV": 3.08}]}}}, "agreement": "The functionals r²SCAN, HSE06 and DD-RSH-CAM agree that this defect can turn positive (a donor level), and that it is stable at a charge of +2 and 0. A level counts here however deep it is, and needn't dope the crystal. Further charges may be stable in each. The one level that can be compared is (+2/0): r²SCAN, HSE06 and DD-RSH-CAM put it 39%, 42% and 50% of the way up their gaps, and differ by 11% of the gap. These results aren't independent: the hybrids start from r²SCAN's structures and spins, or from each other's, and try no other charge, and r²SCAN takes HSE06's band edges.", "formation_energy_from_the_elements_in_mid_gap": {"about": "The guest comes from its element at 0 K, and any atom that it replaces returns to its own, so no compound limits their chemical potentials. The Fermi level is in the middle of HSE06's gap, and each method has its own lowest charge there. The elements have r²SCAN's structures and magnetic orders in each method, but for weak moments and moves worth under 0.05 eV, and any change that r²SCAN found in a larger supercell is added in each. Unless it's noted otherwise, the r²SCAN and rev-vdW-DF2 values are VASP's, shifted by our DFT code's difference from it on single points in r²SCAN. The HSE06 value comes from the same code and supercells as its levels, with no dispersion forces. The rev-vdW-DF2 value comes from single points in VASP on r²SCAN's structures and spins, at each charge within 0.5 eV of the lowest in r²SCAN. HSE06's and rev-vdW-DF2's formation energies haven't been checked against measurements. HSE06's value rests on elemental La, and a hybrid is poorly suited to a metal with partly filled d bands.", "r²SCAN": {"program": "VASP, shifted towards our DFT code", "charge": 0, "energy_eV": 6.69}, "HSE06": {"program": "our DFT code", "charge": 0, "energy_eV": 6.45, "by_charge_with_fermi_level_at_valence_band_top_eV": {"+2": 2.31, "0": 6.45}}, "rev-vdW-DF2": {"program": "VASP, shifted towards our DFT code", "charge": 0, "energy_eV": 6.38}, "agreement": {"on_the_sign": "they agree", "spread_eV": 0.31, "spread_as_percent_of_the_mean_size": 5}}, "explaining_quantities": {"about": "These are for the first supercell, and the charges that came out stable, except those whose energy is only an estimate. Each functional relaxes from the last one's structure, and stops once it's predicted to gain under 8 meV more (16 in r²SCAN, after its first step), so distances may be a few hundredths of an Å off its own minimum, or still the last one's. One k-point can split bonds that should be equal, by as much as 6% for a soft centre in a narrow gap, and so a splitting of that size doesn't show a real distortion. A guest's move off its site may be false too. Orbitals are Kohn–Sham ones at the supercell's one k-point, which misses the band edges, and count from that functional's own valence-band top with no correction for the cell's charge, so they aren't transition levels. The nearest atoms needn't all be bonded.", "host_band_edges_on_r²SCAN's_structure_with_the_mean_potentials_aligned": {"r²SCAN": {"valence_band_top_eV": 0.0, "conduction_band_bottom_eV": 3.9}, "HSE06": {"valence_band_top_eV": -0.68, "conduction_band_bottom_eV": 4.25}}, "host_static_permittivity_in_r²SCAN_principal_values": [17.3, 17.3, 17.3], "r²SCAN": {"moments_and_shares": "within VASP's atomic spheres", "nearest_atoms_of_the_replaced_atom_Å": {"O": [2.45, 2.45, 2.45, 2.45, 2.45, 2.45]}, "by_charge": {"+2": {"nearest_atoms_Å": {"O": [1.7, 1.71, 1.73, 1.73, 3.42], "La": [3.36]}, "guest_off_its_site_Å": 0.64, "largest_move_of_a_host_atom_Å": 0.96, "the_cell's_moment_μB": 0, "highest_filled_orbital": {"eV": 0.01, "percent_on_the_guest": 0}, "lowest_empty_orbital": {"eV": 3.56, "percent_on_the_guest": 18}}, "0": {"nearest_atoms_Å": {"O": [1.82, 1.83, 1.84, 3.14, 3.15, 3.3]}, "guest_off_its_site_Å": 0.54, "largest_move_of_a_host_atom_Å": 0.48, "the_cell's_moment_μB": 0, "highest_filled_orbital": {"eV": 0.42, "percent_on_the_guest": 24}, "lowest_empty_orbital": {"eV": 4.1, "percent_on_the_guest": 3}}}}, "HSE06": {"moments_and_shares": "Hirshfeld's and Voronoi's, in our DFT code", "nearest_atoms_of_the_replaced_atom_Å": {"O": [2.45, 2.45, 2.45, 2.45, 2.45, 2.45]}, "by_charge": {"+2": {"nearest_atoms_Å": {"O": [1.69, 1.69, 1.72, 1.72, 3.51], "La": [3.33]}, "guest_off_its_site_Å": 0.69, "largest_move_of_a_host_atom_Å": 0.99, "the_cell's_moment_μB": 0, "highest_filled_orbital": {"eV": 0.0, "percent_on_the_guest": 0}, "lowest_empty_orbital": {"eV": 4.71, "percent_on_the_guest": 7}}, "0": {"nearest_atoms_Å": {"O": [1.81, 1.81, 1.83, 3.23, 3.23], "La": [3.39]}, "guest_off_its_site_Å": 0.6, "largest_move_of_a_host_atom_Å": 0.49, "the_cell's_moment_μB": 0, "highest_filled_orbital": {"eV": 0.52, "percent_on_the_guest": 30}, "lowest_empty_orbital": {"eV": 5.18, "percent_on_the_guest": 2}}}}, "DD-RSH-CAM": {"moments_and_shares": "Hirshfeld's and Voronoi's, in our DFT code", "nearest_atoms_of_the_replaced_atom_Å": {"O": [2.45, 2.45, 2.45, 2.45, 2.45, 2.45]}, "by_charge": {"+2": {"nearest_atoms_Å": {"O": [1.67, 1.67, 1.7, 1.7], "La": [3.3, 3.53]}, "guest_off_its_site_Å": 0.73, "largest_move_of_a_host_atom_Å": 1.01, "the_cell's_moment_μB": 0, "highest_filled_orbital": {"eV": -0.01, "percent_on_the_guest": 0}, "lowest_empty_orbital": {"eV": 6.08, "percent_on_the_guest": 4}}, "0": {"nearest_atoms_Å": {"O": [1.78, 1.78, 1.8, 3.3, 3.3], "La": [3.36]}, "guest_off_its_site_Å": 0.65, "largest_move_of_a_host_atom_Å": 0.52, "the_cell's_moment_μB": 0, "highest_filled_orbital": {"eV": 0.85, "percent_on_the_guest": 37}, "lowest_empty_orbital": {"eV": 6.49, "percent_on_the_guest": 2}}}}}, "structure": {"host": {"relaxed_in": "r²SCAN", "relaxed_by": "our DFT code", "cell": {"a": 11.379}, "sites": [["La", "8a", 0, 0, 0], ["La", "24d", 0.2789, 0, 0.25], ["O", "48e", 0.102, 0.1393, 0.6285]], "starting_structure": "a calculated one from the Materials Project"}, "defect_in_r²SCAN": {"supercell_vectors_Å": [[0.0, 0.0, -11.379], [0.0, 11.379, 0.0], [11.379, 0.0, 0.0]], "the_16_nearest_atoms_from_the_guest_by_charge_Å": {"+2": [["O", -1.55, -0.48, 0.51], ["O", 0.58, 1.5, -0.58], ["O", 0.97, -0.5, 1.34], ["O", 0.54, -1.07, -1.25], ["La", 2.56, -2.18, -0.01], ["O", -2.15, 1.89, -1.88], ["O", -1.86, 2.36, 1.67], ["La", -0.36, -2.43, 2.56], ["La", 2.09, 0.46, -2.88], ["La", 2.76, 0.52, 2.88], ["La", -0.52, -2.41, -3.2], ["O", 1.18, -3.71, 1.2], ["La", -2.89, 0.61, 2.82], ["O", 3.7, -0.76, -1.61], ["La", -0.56, 3.32, -2.52], ["O", -1.6, -3.62, -1.46]], "0": [["O", 0.93, -0.67, 1.41], ["O", 1.05, 1.33, -0.68], ["O", 0.62, -1.27, -1.17], ["O", -2.28, -1.46, 1.6], ["O", -2.13, 1.6, -1.68], ["O", -1.85, 2.02, 1.83], ["La", 2.45, -2.38, 0.17], ["La", 2.11, 0.19, -2.7], ["La", -0.54, -2.62, 2.66], ["La", -0.53, 3.04, -2.33], ["La", -0.52, -2.67, -2.98], ["La", 2.7, 0.23, 3.04], ["La", 2.37, 3.35, 0.26], ["O", 3.73, -1.03, -1.42], ["O", 3.64, 1.63, 1.37], ["La", -2.96, 0.23, 3.01]]}}}, "notes": {"on all the methods": ["Charges from +2 to 0 were calculated, in a supercell of 80 atoms whose images lie 11.4 Å apart. There, at one mean-value k-point, away from Γ, VASP relaxed 46 defect structures with PBEsol, and then, with r²SCAN, the best at each charge that the defect held. A relaxation stops, often at its first step in the second functional, once it is predicted to gain under 4 meV more in the first or 8 meV in the second (16 after its first step), and that gain is counted. One that runs out of steps may have up to 50 meV left. The size correction (after Kumagai and Oba) uses a static permittivity of 17.3. Of the structures in PBEsol, 16 began from random distortions on the reported site, at charges of +2 and 0. Where PBEsol left other forms near the best there, the lowest few were relaxed in r²SCAN too. Last, four in PBEsol began from the best structure of a nearby charge. That stage found no clearly lower state that is counted. Since the first supercell's size can decide between close structures, one more of them, at a charge of +2, was relaxed in r²SCAN in a larger one too. No clearly lower state came of that. Each of two sites of La had its own search through the charges. The numbers here are for the site La1, on which the defect costs least in r²SCAN, to within 0.05 eV, at a charge of 0.", "Much of the conduction-band bottom lies on La, whose 4f levels r²SCAN misplaces, so the defect's levels are less sure than usual. No run was made at a negative charge, since the search stops where PBEsol shows no level of the defect's own for more electrons, so such a state isn't ruled out.", "The levels on the other site are only for information, and are from r²SCAN's energies in the first supercell, counted from HSE06's valence-band top. On La2 it costs 0.16 eV more in mid-gap, and has (+2/0) at 2.44 eV.", "Only the nearest neighbours are listed, so longer bonds may be left out.", "An element's sites are numbered in the order in which the structure lists them.", "Every value leaves out spin–orbit coupling, which in r²SCAN hardly changes the host's gap.", "The host was relaxed with its symmetry kept. On a coarser k-mesh that both codes took, VASP's gap with the supercell's PAW files differs from our DFT code's in HSE06 by +0.018 eV (+0.4%), and in DD-RSH-CAM by −0.001 eV (+0.0%).", "DD-RSH-CAM's share of exact exchange comes from the electronic permittivity in r²SCAN, and wasn't made self-consistent. Fitted to the screening in the random-phase approximation on r²SCAN's bands, its inverse range is 1.35 Å⁻¹.", "The search can still miss a lower structure. In 91 settled defects of a random sample, twelve further random starting structures at each charge that they held lowered the least energy at some Fermi level by over 0.1 eV in 11, in r²SCAN's first supercell. The median of those falls was 0.4 eV (17% of the gap), and the largest 1.9 eV. Counting unstable charges too, 27 of 424 states fell by over 0.1 eV. This record's values include no such further random structures.", "To scale any error here, 0.1 eV is 2% of this crystal's gap in HSE06. The tests and other runs of ours that the methods' notes cite mostly used earlier builds of the programs."], "on r²SCAN": ["Aligned by the mean electrostatic potential, HSE06's valence-band top lies 0.67 eV below r²SCAN's, and its conduction-band bottom 0.35 eV above r²SCAN's, whose gap is 3.90 eV with the supercell's settings. Unless it is said below, a deep level stays put while those edges move, so its depth changes by that edge's shift.", "With r²SCAN, VASP also relaxed the states that are stable or nearly so in a larger supercell, of 160 atoms whose images lie 16.1 Å apart, and corrected them likewise. That changed their energies by +0.08 eV at +2, +0.03 eV at +1 and +0.04 eV at 0. The results include those changes, while the structures are the first cell's. Any other charge takes the change of the nearest one that was repeated. Counting from the valence-band top, the first cell alone gave (+2/0) at 1.95 eV.", "The level (+2/0) takes more than one electron at once (negative U), and there the charge +1 lies 0.66 eV higher.", "At a charge of +2, it has 4 O at 1.70 to 1.73 Å, where La had 6 O at 2.45 Å (of which 2 O are now 3.43 Å away), and lies 0.6 Å off the site, and 2 O atoms have moved 0.9 to 1.0 Å towards the defect's site. At a charge of 0, it has 3 O at 1.83 Å, where La had 6 O at 2.45 Å (of which 3 O are now 3.14 to 3.30 Å away), and lies 0.5 Å off the site.", "O₂ is taken as no richer than at 1000 K and 1 bar, and all else is at 0 K. With the Fermi level less than 1.12 eV above the valence-band top its energy is below zero, so it would form until it had pushed the Fermi level back.", "HSE06 often makes so wide a gap too narrow, by a few tenths of an eV or, in the widest, by over 2 eV, so levels may lie further from one edge or both than is given, and one just inside the true gap may be missed. The edges' error also passes into the formation energies of charged states, and of those with a shallow or localised carrier.", "The chemical potentials rest on energies at 0 K in r²SCAN, by our DFT code, of the elements, the host and any competing phases, each relaxed within its symmetry and searched for lower magnetic states in small cells. Those phases were picked from lists of known and predicted crystals by earlier calculations and learned potentials' estimates, so one may have been missed. Unmeasured cells that seem to be only the host with a little of the guest weren't counted.", "The formation energy depends only on the difference between the two chemical potentials, and other pairs may give the same."], "on HSE06": ["Our DFT code then relaxed the perfect cell and three of the defect's structures in HSE06, on the same lattice. The perfect cell's atoms moved by up to 0.01 Å, which gained 0.01 eV, and the defect's structures were given the same moves beforehand. The valence-band top and the gap of 4.94 eV are HSE06's by our DFT code for the crystal's own cell, whose atoms were relaxed likewise, but on a k-mesh and with its symmetry kept. That widened the gap by 0.02 eV.", "At each structure's end our DFT code searched for a lower electronic state, with the net spin free. The atoms were held in that search, so it can miss a state that is lower only once they have moved. For the states that count it found none more than 0.03 eV lower.", "With r²SCAN, VASP also relaxed the states that are stable or nearly so in a larger supercell, of 160 atoms whose images lie 16.1 Å apart, and corrected them likewise. That changed their energies by +0.08 eV at +2, +0.03 eV at +1 and +0.04 eV at 0. HSE06 wasn't run in that cell, and its energies at those charges are given the same changes. Any other charge takes the change of the nearest one that was repeated.", "As the Fermi level rises through the gap, the defect's charge goes from +2 to 0. (+2/0) lies 2.07 eV above the valence-band top and 2.88 eV below the conduction-band bottom. It takes more than one electron at once (negative U), and there the charge +1 lies 0.87 eV higher. No negative state was found to be stable in the gap.", "Counting from the valence-band top, the study from r²SCAN's energies, in HSE06's gap of 4.92 eV on r²SCAN's structure, has (+2/0) at 1.93 eV.", "At a charge of +2, it has 4 O at 1.69 to 1.72 Å, where La had 6 O at 2.45 Å (of which 2 O are now 3.51 Å away), and lies 0.7 Å off the site, and 2 O atoms have moved 0.9 to 1.0 Å towards the defect's site. At a charge of 0, it has 3 O at 1.82 Å, where La had 6 O at 2.45 Å (of which 3 O are now 3.23 to 3.40 Å away), and lies 0.6 Å off the site.", "The defect's own relaxation in HSE06 gained 0.04 eV at +2, 0.04 eV at +1 and 0.03 eV at 0.", "HSE06 often makes so wide a gap too narrow, by a few tenths of an eV or, in the widest, by over 2 eV, so levels may lie further from one edge or both than is given, and one just inside the true gap may be missed."], "on DD-RSH-CAM": ["Our DFT code then relaxed the perfect cell and three of the defect's structures in DD-RSH-CAM, on the same lattice. The perfect cell's atoms moved by up to 0.01 Å, which gained 0.02 eV, and the defect's structures were given the same moves beforehand. The valence-band top and the gap of 6.22 eV are DD-RSH-CAM's by our DFT code for the crystal's own cell, whose atoms were relaxed likewise, but on a k-mesh and with its symmetry kept. That widened the gap by 0.03 eV. DD-RSH-CAM's share of exact exchange falls from 100% at short range to 25% at long range, which is the inverse of the crystal's electronic permittivity, and is half way between at 0.4 Å.", "At each structure's end our DFT code searched for a lower electronic state, with the net spin free. The atoms were held in that search, so it can miss a state that is lower only once they have moved. For the states that count it found none more than 0.03 eV lower.", "With r²SCAN, VASP also relaxed the states that are stable or nearly so in a larger supercell, of 160 atoms whose images lie 16.1 Å apart, and corrected them likewise. That changed their energies by +0.08 eV at +2, +0.03 eV at +1 and +0.04 eV at 0. DD-RSH-CAM wasn't run in that cell, and its energies at those charges are given the same changes. Any other charge takes the change of the nearest one that was repeated.", "As the Fermi level rises through the gap, the defect's charge goes from +2 to 0. (+2/0) lies 3.14 eV above the valence-band top and 3.08 eV below the conduction-band bottom. It takes more than one electron at once (negative U), and there the charge +1 lies 1.03 eV higher. No negative state was found to be stable in the gap.", "Counting from the valence-band top, the study from r²SCAN's energies, in HSE06's gap of 4.9 eV, has (+2/0) at 1.93 eV. That puts (+2/0) 3.00 eV below HSE06's conduction-band bottom.", "At a charge of +2, it has 4 O at 1.67 to 1.70 Å, where La had 6 O at 2.45 Å (of which 2 O are now 3.58 Å away), and lies 0.7 Å off the site, and 2 O atoms have moved 0.9 to 1.0 Å towards the defect's site. At a charge of 0, it has 3 O at 1.79 Å, where La had 6 O at 2.45 Å (of which 3 O are now 3.30 to 3.48 Å away), and lies 0.6 Å off the site.", "The defect's own relaxation in DD-RSH-CAM gained 0.13 eV at +2, 0.11 eV at +1 and 0.11 eV at 0.", "In our tests on oxides of Zn, Cd or main-group metals, DD-RSH-CAM's gap was usually wider than the measured one, in nine of them by 0.7 eV on average. So this gap may be too wide, and levels may lie nearer one edge or both than is given."]}, "run_times": ["HSE06 single point, with a search for lower states, in our DFT code (80 atoms): 20 s on one H100.", "HSE06 relaxation, with a search for lower states, in our DFT code (80 atoms): 20 s on one H100.", "HSE06 band edges of the host in our DFT code (40 atoms): 65 s on 16 vCPUs (Intel Xeon).", "HSE06 relaxation of the host's own cell in our DFT code (40 atoms): 213 s on 8 vCPUs (Intel Xeon).", "HSE06 band edges of the host in our DFT code (40 atoms): 107 s on 8 vCPUs (AMD EPYC).", "HSE06 relaxation, with a search for lower states, in our DFT code, 3 runs (80 atoms): 878 to 3,617 s each on 8 vCPUs (AMD EPYC, Intel Xeon).", "DD-RSH-CAM single point, with a search for lower states, in our DFT code (80 atoms): 868 s on 8 vCPUs (AMD EPYC).", "DD-RSH-CAM relaxation, with a search for lower states, in our DFT code, 4 runs (80 atoms): 792 to 7,036 s each on 8 vCPUs (AMD EPYC, Intel Xeon).", "DD-RSH-CAM band edges of the host in our DFT code (40 atoms): 56 s on 16 vCPUs (AMD EPYC).", "DD-RSH-CAM relaxation of the host's own cell in our DFT code (40 atoms): 200 s on 8 vCPUs (AMD EPYC).", "DD-RSH-CAM band edges of the host in our DFT code (40 atoms): 292 s on 8 vCPUs (Intel Xeon).", "HSE06 single point of a reference in our DFT code, 2 runs (2 to 4 atoms): 57 to 67 s each on 8 vCPUs (AMD EPYC).", "r²SCAN single point, with a search for lower states, in our DFT code, 3 runs (80 atoms): 95 to 148 s each on 8 vCPUs (AMD EPYC, Intel Xeon).", "r²SCAN single point of a reference in our DFT code, 2 runs (2 to 4 atoms): 5 to 6 s each on 8 vCPUs (AMD EPYC).", "G₀W₀ of the host in our DFT code (40 atoms): 53 s on 16 vCPUs (AMD EPYC).", "G₀W₀ of a doped supercell in our DFT code, 2 runs (80 atoms): 195 to 196 s each on 16 vCPUs (AMD EPYC)."]}